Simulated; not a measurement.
{"formula": "CaV0.5Rh1.5O4", "space_group": "Pnma", "property": "random alloy", "of": {"alloy": "Ca(V1-xRhx)2O4", "x": 0.75}, "method": {"name": "r²SCAN+U (U = 1 eV on V) on a special quasirandom cell of 56 atoms, at 0 K and without the entropy of mixing; the gap is HSE06's without spin–orbit coupling, from that cell's highest filled level to its lowest empty one", "program": "The DFT code, and icet 4.0 for the arrangement", "known_error": "In our tests on seven magnetic oxides of Ti or V, HSE06's gap was 0.9 to 2.2 eV wider than the measured one."}, "notes": ["The gap is that of one small arrangement, whose outermost levels may lie on a few atoms, so it can differ in a larger cell.", "r²SCAN+U can choose the wrong magnetic order for an end member, or give one to a crystal that really has none.", "The cell holds only 4 V atoms, so it is a rough stand-in for a random alloy.", "The distances are means over each shared site's 6 nearest atoms.", "V is spread evenly over 2 kinds of site, though real atoms may prefer one.", "The formation energy is relative to fcc Ca, fcc Rh, V's fitted energy and O₂'s fitted energy."], "structure": {"cell": {"a": 9.092, "b": 3.091, "c": 10.742}, "sites": [["Ca", "4c", 0.2383, 0.25, 0.1588], [{"V": 0.25, "Rh": 0.75}, "4c", 0.0569, 0.25, 0.3842], [{"V": 0.25, "Rh": 0.75}, "4c", 0.0879, 0.25, 0.8998], ["O", "4c", 0.0856, 0.25, 0.5733], ["O", "4c", 0.302, 0.25, 0.8332], ["O", "4c", 0.3818, 0.25, 0.5267], ["O", "4c", 0.4667, 0.25, 0.2873]], "relaxed_in": "r²SCAN+U", "starting_structure": "one between the relaxed CaV2O4 and CaRh2O4, both begun in the structure of CaV2O4, which is a measured one from the Crystallography Open Database"}, "values": {"band_gap_eV": 2.57, "mixing_energy_meV_per_atom": 1.7, "interaction_parameter_eV_per_shared_site": 0.032, "formation_energy_eV_per_atom": -2.011, "net_spin_moment_μB_per_atom": null, "mean_sizes_of_spin_moments_in_atomic_spheres_μB": {"V": 1.48}, "density_g_per_cm3": 6.25, "volume_Å3_per_atom": 10.78, "volume_above_vegards_law_percent": 0.1, "mean_nearest_neighbour_distances_Å": {"V–O": 2.03, "Rh–O": 2.06}}, "ground_state": {"method": "r²SCAN+U", "program": "dft", "energy_above_hull_meV_per_atom": 70}, "notes_on_the_results": {"notes": ["Among measured and predicted phases the hull is of CaRh2O4 (Pnma), Ca2V2O7 (P-1), Rh2O3 (Pbcn) and Rh, and lies 68 meV per atom below the end members in this structure, from which the mixing energy is taken.", "The cell's spins were started in the antiferromagnetic order that was found for CaV2O4, with its ions' orbitals filled as in the end members. No other start was tried, so a lower state may exist, and a real alloy's spins may be disordered. The mixing energy is taken from each end member's own lowest state, which for CaRh2O4 has no moments.", "The cell's net moment of 0.07 μB per atom doesn't count as a value, since it depends on how this one arrangement shares the atoms between the two directions of spin.", "The structure is the supercell's average, in CaV2O4's symmetry, and the atoms lie up to 0.08 Å from its sites. A learned potential took the relaxation's first steps, and DFT finished it."]}, "run_times": {"this_property": ["The learned potential PET-OMat, first guess at the structure, which DFT may not use (28 atoms): 9 s on 4 vCPUs (Intel Xeon).", "r²SCAN+U single point, 123 runs (spin-polarised): from 12 s (28 atoms, 32 k-points) to 2.2 min (28 atoms, 56 k-points, light settings) on 16 vCPUs (AMD EPYC), summing to 84 min.", "r²SCAN+U single point, 7 runs (28 atoms): from 11 s (56 k-points, light settings) to 5.2 min (128 k-points, spin-polarised) on 4 vCPUs, summing to 11 min.", "r²SCAN+U single point, 4 runs (spin-polarised): from 4 s (28 atoms, 40 k-points) to 5 s (56 atoms, 72 k-points) on one H100 GPU, summing to 19 s.", "r²SCAN+U search for the lowest filling of the orbitals, 4 runs (spin-polarised, light settings): from 99 s (56 atoms, 4 k-points) to 5.2 min (28 atoms, 10 k-points) on 4 vCPUs, summing to 14 min.", "r²SCAN+U relaxation, 15 runs (spin-polarised): from 25 s (28 atoms, 144 k-points, 2 steps) to 2.9 min (56 atoms, 45 k-points, 9 steps) on 16 vCPUs, summing to 23 min.", "r²SCAN+U relaxation, 2 runs (spin-polarised): 2.5 min (56 atoms, 16 k-points, 10 steps) and 3.4 min (28 atoms, 40 k-points, 9 steps) on 4 vCPUs.", "r²SCAN+U single point, 2 runs (28 atoms, 56 k-points, spin-polarised, light settings): 64 to 85 s each on 16 vCPUs (AMD EPYC).", "r²SCAN+U single point with band energies, 3 runs (56 atoms, 72 k-points, spin-polarised): from 70 s (bands at 19 k-points) to 2.2 min (bands at 69 k-points) on 16 vCPUs (AMD EPYC), summing to 5.0 min.", "The learned potential PET-MAD, first guess at the structure, which DFT may not use (56 atoms): 18 s on 4 vCPUs (AMD EPYC).", "r²SCAN single point, 4 runs: from 6 s (28 atoms, 120 k-points) to 35 s (56 atoms, 24 k-points, spin-polarised) on 16 vCPUs, summing to 95 s.", "r²SCAN relaxation, 3 runs (56 atoms): from 13 s (12 k-points, 2 steps) to 24 s (12 k-points, 6 steps) on 16 vCPUs, summing to 51 s.", "r²SCAN single point with band energies, 2 runs (28 atoms, 120 k-points): 6 s (bands at 11 k-points) and 11 s (bands at 74 k-points) on 16 vCPUs (AMD EPYC).", "The learned potential PET-OMat, relaxations of the shaken end members, with the choice of their supercell (56 atoms): 53 s on 4 vCPUs (AMD EPYC).", "icet and the learned potential PET-OMat, search for a special quasirandom structure, and its relaxation to start DFT from (56 atoms): 45 s on 4 vCPUs (AMD EPYC).", "r²SCAN+U relaxation (56 atoms, 18 k-points, spin-polarised, 7 steps): 1.8 min on 16 vCPUs (AMD EPYC).", "r²SCAN+U single point (56 atoms, 64 k-points, spin-polarised): 5.1 min on 16 vCPUs (Intel Xeon).", "r²SCAN+U single point with band energies, 2 runs (56 atoms, 64 k-points, spin-polarised): 3.7 min (bands at 94 k-points) and 5.8 min (bands at 29 k-points) on 16 vCPUs.", "HSE06 single point with band energies (56 atoms, 12 k-points, bands at 7 k-points, spin-polarised): 7.8 min on 32 vCPUs (Intel Xeon).", "Together these used 42 vCPU-hours and 19 s of an H100.", "Its runs, timed or not, include those on its pure end members."]}}